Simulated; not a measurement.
{"defect": "a dangling bond on Ga, backed by three N", "passivant": "F", "place": "0.6 Å into the GaN from interface 1, GaN(1-100) under Si₃N₄", "stack": "Si₃N₄ on GaN(1-100)", "series": ["one dangling bond's passivants (at H161, a dangling bond on Ga, backed by three N) in a stack of Si₃N₄ on GaN(1-100), by the passivant", "F on the dangling bonds in a stack of Si₃N₄ on GaN(1-100)"], "model": "The clean cell has 298 atoms and is 12.7 × 10.4 Å in the plane. It repeats 13 Å of GaN and 11 Å of amorphous Si₃N₄, with no vacuum. In the plane the GaN has r²SCAN's lattice constant (a = 3.184 Å). The film is one small, fully bonded network of about 2.8 g/cm³, which stands in for the glass. 10% of its atoms are H, which its band edges and permittivity leave out. Each face has seven Ga–N and seven N–Si bonds to the film. In r²SCAN the highest filled level, which lies mostly on N in the film, is 0.8 eV over the channel's valence edge. One H bridges Ga and Si. The cell is one of 48 networks that were annealed by switching bonds under a model of springs, with 18 H atoms on chosen sorts of site. The learned potential PET-MAD relaxed the lowest, and r²SCAN chose among eight for a low energy, a clean gap, a small field in the channel and a usual density. The cell was aged until 47 anneals and pushes with PET-MAD proposed nothing that r²SCAN put 0.01 eV lower. r²SCAN then relaxed its atoms and its period. A real interface has many local structures, and this is only one.", "method": "Plane-wave PAW DFT in our DFT code, with waves that fade out about a cutoff of 510 eV and end at 561, the one k-point (¼, ¼, ¼) and 0.01 eV of Gaussian smearing. The meta-GGA r²SCAN and the screened hybrid HSE06 each relaxed all the atoms, at a fixed lattice. The learned potential PET-MAD, which knows no charge, relaxed 12 starts of the bare defect and 40 with the passivant, and proposed their forms. Rough neutral single points, and then the relaxed states' orbitals, suggested which charges could be stable with the Fermi level between about 0.0 and 4.8 eV on HSE06's scale below. No charge past ±4 was tried, nor past ±2 in a cell that differs from the clean one only by an O atom or an added H. r²SCAN relaxed the likeliest forms, and any that were built by rule, with the charge +1, 0 or −1 when bare and +2, +1 or 0 with the passivant. In each charge that the passivated one held, it also relaxed any new form among the lowest two that another learned potential found from those forms and 32 or more distortions. For the passivated defect that search had two rounds, whose starts and forms are counted together, repeats included. The second had more and other distortions, and handed up to twice as many forms to r²SCAN. HSE06 relaxed the lowest of them, and further starts. Each charge's lowest state was then solved again with a free spin and a search for lower electronic states. A charge counts only if it stays at the defect, and its periodic images are removed by this study's own solution of Komsa and Pasquarello's model for layered dielectrics. The single points are only of the charges that HSE06 holds. So small a cell can't show a shallow level. A layer's band edges are calculated apart, in the same functional on a k-mesh, and lined up by the potential at its inner atoms. They are the bulk material's, and lack a thin layer's confinement, though a monolayer's are those of the lone sheet. A crystal's have r²SCAN's shift from spin–orbit coupling, which nothing else has, and a glass's lie in the tails of its bands. No energy has vibrations or temperature.", "known_errors": "Against 10 measured activation energies of H₂'s reaction with dangling bonds and of the H's loss, with zero-point terms, HSE06 was 0.35 eV off on average (16% of their size). That missed our marks, but beat predicting no change between like cases. The others' mean misses were: HISS 0.36 eV (17%), r²SCAN 0.39 eV (18%). At the Si and Ge of a channel, its barriers counted from H₂ in the gas were on average 0.33 eV too low (21%), and its energies to free an H atom 0.48 eV too high (18%). Some of the measured barriers count from H₂ dissolved in the oxide, which could move that first error by 0.1 eV (6%) either way. Those are all in Si, SiGe, SiC or SiO₂, and no other material's, passivant's or step's energy was checked. r²SCAN's anharmonic X–H stretches were on average 2.6% from 12 measured ones, some of them on free surfaces. That failed our check, as it did no better between like cases than predicting no change. Against 10 measured levels of dangling bonds at Si and SiC under SiO₂, HSE06 was 0.58 eV off on average (28% of the gap). That failed our check, as it did no better between like cases than predicting no change. On Si its +1/0 levels were on average 0.31 eV too low (28%), and its 0/−1 levels 0.13 eV too high (12%). On SiC those of a C adatom over a second-layer C, which may not be the measured centre, were 2.01 eV too high (62%). On the hollow site, which was tried afterwards, its +1/0 level was 0.43 eV too low (13%), and its 0/−1 level 0.92 eV too high (28%). Against 46 measured levels of main-group defects in bulk crystals, placed in the middle of such stacks' channels, HSE06 gave a value for 43, and was 0.13 eV off on average (7% of the gap). That missed our marks, but beat predicting no change between like cases. Against 24 measured levels of transition metals placed likewise, HSE06 was 0.18 eV off on average (13% of the gap). That passed our check. Against 9 measured levels in insulators, which are less surely assigned, HSE06 gave a value for 7, and was 0.54 eV off on average (8% of the insulator's calculated gap), mostly too low. That missed our marks, but beat predicting no change between like cases. Against 36 measured valence offsets at insulators, HSE06 was 0.73 eV off on average (36% of their size), mostly too low. That missed our marks, but beat predicting no change between like cases. HSE06's isotropic hyperfine couplings were a median of 22% from 9 measured ones. That missed our marks, but beat predicting no change between like cases. At the nitride's K centre (a dangling bond on Si with three N behind it), HSE06 had the neutral's spin on that Si, as measured, at 6 of 6 sites, and the measured negative U at 2 of 6 sites (with no value at 1). The mean of its two levels was 1.22 eV too low (27% of the gap). This is no independent check. A 4×4 k-mesh moved r²SCAN's formation energies of seven defects by up to 0.03 eV (about 1%) in a stack on Si that is 12 Å wide, and a Si vacancy's by 0.18 eV (about 5%) in one of 11 Å. The search for forms had one round unless the method says two, and it can miss a lower one, above all in a glass. After one round, a harder search put some charge over 0.1 eV lower in r²SCAN in 18 of 70 random defects, by 0.55 eV on average (19% of those formation energies) and up to 1.3. After two, a third round did so in 8 of 50 others, by 0.47 eV on average (23% of those formation energies) and up to 1.0. A state with fewer than two unpaired electrons had our DFT code's light search for lower electronic states, and its standard one lowered none of 180 such states. In 139 defects, VASP's r²SCAN levels on the same structures differed by 0.02 eV on average (0.8% of the first layer's HSE06 gap). In 73 cases drawn at random, a wider search from another seed found a passivated form over 0.1 eV lower in r²SCAN for 21, by up to 3.44 eV (74% of its binding energy). In 69 cases, VASP's r²SCAN binding energy on the same structures differed by 0.03 eV on average (0.5%).", "notes": ["The stack was built round an H atom at this site, so a larger passivant may have less room than one that was there as the insulator grew.", "In each charge the search preferred forms in which the passivant stays as a cap on that atom. One with other bonds can be lower.", "In HSE06 the passivant isn't only a cap, as it also bonds to other atoms: in charge +2, +1 and 0, Si206. Such a charge's energies aren't those of one bond.", "The lone interstitial: In HSE06's charge −1 it brings the new bonds Ga65–F299, Ga97–F299 and Ga101–F299. Charge +1 is lower in part of the gap, with holes in a new bond between two of the stack's anions beside the F.", "In HSE06 the valence band of amorphous Si₃N₄ reaches into the gap of GaN, to 0.68 eV, so a level or a Fermi level under that lies in that band.", "Bare: At a level outside the gap of GaN, one of the two charges would in time give its carrier to those bands. It stays at the defect here, since this thin cell's gap is wider or its own atoms hold it.", "With the passivant: In HSE06's charge +2 the stack's own anions have bonded to each other (N169–N245), which takes two holes. A level that makes such a bond may be the stack's own, and the search reaches it beside only some defects."], "conventions": "Edges, levels and orbitals count from each functional's own valence edge of GaN, where that layer comes nearest to the bare defect, though a lone interstitial inside that layer counts from the edge at its own place. A built-in field makes that edge vary with depth, which moves any energy that changes the charge. A binding energy is what it takes to remove the passivant, and a reaction energy is negative where passivation gives energy off. An energy at an edge or at mid-gap has the Fermi level there in GaN, and each defect in its lowest held charge. Atoms keep their numbers in the clean stack, added ones follow those, and z runs across the layers. Each near atom is at its periodic image nearest the defect, so a bond may cross the cell's edge. An IAO charge is an atom's charge in our DFT code's intrinsic atomic orbitals.", "band_edges_eV": {"HSE06": {"GaN": {"valence": 0.0, "conduction": 3.21}, "amorphous Si₃N₄": {"valence": 0.68, "conduction": 5.13}}, "HISS": {"GaN": {"valence": 0.0, "conduction": 4.06}, "amorphous Si₃N₄": {"valence": 0.62, "conduction": 5.9}}, "TASK": {"GaN": {"valence": 0.0, "conduction": 3.11}, "amorphous Si₃N₄": {"valence": 0.78, "conduction": 5.29}}, "r²SCAN": {"GaN": {"valence": 0.0, "conduction": 2.36}, "amorphous Si₃N₄": {"valence": 0.74, "conduction": 4.3}}, "G₀W₀ from HSE06, in the bulk crystal, on HSE06's scale, with no like correction to the defect's levels": {"known_error": "G₀W₀'s edges aren't shown to be better than the hybrids'. It has no vertex terms or vibrations, its gap of Si is 1.41 eV, or 26% over the 1.12 measured at room temperature, and a start from r²SCAN made seven crystals' gaps 6 to 15% narrower.", "GaN": {"valence": -0.8, "conduction": 3.11}}}, "binding_energy_eV": {"against a free F atom": {"with both in charge 0": {"HSE06": 5.03, "HISS": 5.2, "r²SCAN": 5.23}, "at mid-gap": {"HSE06": 3.57, "HISS": 3.76, "r²SCAN": 3.96}, "at the conduction edge": {"HSE06": 5.03, "HISS": 5.2, "r²SCAN": 5.15}}, "against interstitial F, as found at one place 5.6 Å into the GaN": {"at mid-gap, with that as the fluoride ion": {"HSE06": 3.16, "r²SCAN": 3.04}, "at the conduction edge, with that as the fluoride ion": {"HSE06": 3.01, "r²SCAN": 3.04}}}, "reaction_energy_at_mid-gap_eV": {"exchanging atoms with F₂ molecules": {"HSE06": -2.8, "HISS": -3.11, "r²SCAN": -3.11}, "from HF, giving off 1/2 H₂": {"HSE06": 0.11, "HISS": -0.07, "r²SCAN": -0.29}}, "effect on the gap of GaN": {"bare, it has a deep level in the gap; with the passivant, it is neutral across the gap, apart from carriers that the stack's own atoms trap beside it": ["HSE06", "HISS", "TASK"], "bare, it has the charge +1 across the gap, as a fixed charge or an ionised donor; with the passivant, it is neutral across the gap, apart from carriers that the stack's own atoms trap beside it": ["r²SCAN"]}, "lowest_held_charges_as_the_Fermi_level_rises_through_that_gap": {"bare": {"HSE06": ["+1", "0"], "HISS": ["+1", "0"], "TASK": ["+1", "0"], "r²SCAN": ["+1"]}, "passivated": {"HSE06": ["+2 (with carriers in a trap beside the site)", "+1 (with carriers in a trap beside the site)", "0"], "HISS": ["+2 (with carriers in a trap beside the site)", "+1 (with carriers in a trap beside the site)", "0"], "TASK": ["+1 (with carriers in a trap beside the site)", "0"], "r²SCAN": ["+1 (with carriers in a trap beside the site)", "0"]}}, "charge_transition_levels_eV": {"bare": {"+1/0": {"HSE06": 3.06, "HISS": 3.48, "TASK": 2.7, "r²SCAN": 2.44}, "0/−1": {"HSE06": 3.59, "HISS": 4.19, "TASK": 3.34, "r²SCAN": 3.01}}}, "agreement_of_the_functionals": {"spread_of_the_binding_energy_at_mid-gap": "0.39 eV, or 11% of HSE06's binding energy", "all_give_the_reaction_with_the_elements_one_sign": true}, "bare_at_mid-gap_in_HSE06": [{"charge": "+1", "net_spin_moment_mu_B": 0, "atoms": [{"atom": "Ga145", "bonds_angstrom": {"N132": 1.887, "N146": 1.93, "N144": 1.932}, "bond_angles_degrees": [109.6, 111.9, 114.8], "iao_charge": 0.91, "iao_charge_in_the_clean_stack": 0.65}], "largest_move_of_a_host_atom_angstrom": {"within 5 Å": 0.22, "beyond": 0.16}, "included_correction_for_periodic_images_eV": 0.12}], "passivated_in_HSE06": [{"charge": "+2", "net_spin_moment_mu_B": 0, "atoms": [{"atom": "F299", "bonds_angstrom": {"Si206": 1.836, "Ga145": 1.872}, "bond_angles_degrees": [112.8], "iao_charge": -0.47}, {"atom": "Ga145", "bonds_angstrom": {"F299": 1.872, "N132": 1.892, "N146": 1.919, "N144": 1.957}, "bond_angles_degrees": [84.7, 104.3, 113.0, 114.7, 118.0, 118.9], "iao_charge": 0.97, "iao_charge_in_the_clean_stack": 0.65}], "new_bonds_angstrom": {"Ga145–F299": 1.87, "N169–N245": 1.56, "Si206–F299": 1.84}, "largest_move_of_a_host_atom_angstrom": {"within 5 Å": 1.18, "beyond": 0.35}, "included_correction_for_periodic_images_eV": 0.5}, {"charge": "+1", "net_spin_moment_mu_B": 1, "atoms": [{"atom": "F299", "bonds_angstrom": {"Ga145": 1.845, "Si206": 2.014}, "bond_angles_degrees": [111.6], "iao_charge": -0.49}, {"atom": "Ga145", "bonds_angstrom": {"F299": 1.845, "N132": 1.911, "N146": 1.928, "N144": 1.957}, "bond_angles_degrees": [84.4, 108.5, 108.8, 114.7, 116.4, 122.7], "iao_charge": 0.98, "iao_charge_in_the_clean_stack": 0.65}, {"atom": "N245", "bonds_angstrom": {"Si238": 1.727, "Si233": 1.767, "Ga157": 1.956}, "bond_angles_degrees": [112.4, 120.9, 125.8], "iao_charge": -0.81, "iao_charge_in_the_clean_stack": -1.08}], "new_bonds_angstrom": {"Ga145–F299": 1.85, "Si206–F299": 2.01}, "largest_move_of_a_host_atom_angstrom": {"within 5 Å": 0.26, "beyond": 0.16}, "hirshfeld_spins": {"N245": 0.5, "N267": 0.2, "N169": 0.13}, "hyperfine_couplings_MHz": [{"atom": "N245", "isotope": "N-14", "isotropic": 22.0, "principal_values": [-8.3, -7.7, 81.9]}, {"atom": "N267", "isotope": "N-14", "isotropic": 8.4, "principal_values": [-4.5, -4.4, 34.0]}, {"atom": "Si238", "isotope": "Si-29", "isotropic": 29.4, "principal_values": [28.7, 28.8, 30.8]}, {"atom": "Si233", "isotope": "Si-29", "isotropic": 29.3, "principal_values": [27.6, 29.7, 30.6]}], "localised_orbitals": [{"eV": 1.73, "spin": "down", "filling": 0.0, "share_on_the_near_atoms": 0.63, "largest_shares": {"N245": 0.47, "N267": 0.2, "N169": 0.11}}], "included_correction_for_periodic_images_eV": 0.13}, {"charge": "0", "net_spin_moment_mu_B": 0, "atoms": [{"atom": "F299", "bonds_angstrom": {"Ga145": 1.846, "Si206": 2.008}, "bond_angles_degrees": [113.0], "iao_charge": -0.49}, {"atom": "Ga145", "bonds_angstrom": {"F299": 1.846, "N132": 1.915, "N146": 1.932, "N144": 1.947}, "bond_angles_degrees": [84.5, 107.3, 110.6, 115.0, 116.1, 122.4], "iao_charge": 0.97, "iao_charge_in_the_clean_stack": 0.65}], "new_bonds_angstrom": {"Ga145–F299": 1.85, "Si206–F299": 2.01}, "largest_move_of_a_host_atom_angstrom": {"within 5 Å": 0.38, "beyond": 0.04}, "included_correction_for_periodic_images_eV": 0.0, "near_atoms_angstrom": {"Ga145": [0.38, 0.39, -0.75], "F299": [-0.38, -0.39, 0.75], "N144": [-1.21, -0.28, -1.66], "N146": [0.49, 2.3, -0.54], "Si206": [0.22, -2.28, 1.03], "N132": [2.04, -0.2, -1.48], "N273": [1.7, -1.4, 1.33], "H184": [-0.96, 1.31, 2.21], "Ga157": [-2.79, 0.26, -0.7], "N148": [0.27, -2.86, -0.64], "N183": [-0.97, 2.23, 1.8], "Ga143": [-1.32, -2.24, -1.54], "Si212": [0.49, 2.87, 1.17], "Ga131": [1.88, -2.17, -1.54], "N169": [-1.34, -2.46, 1.73], "N245": [-3.2, -0.71, 0.87], "Ga141": [-1.18, 2.96, -1.48], "Ga122": [-1.22, 0.42, -3.44], "Ga113": [2.0, 0.44, -3.35]}}], "higher_forms_with_the_passivant": {"charge +1": {"r²SCAN": [{"eV_higher": 1.14, "net_spin_moment_mu_B": 1, "new_bonds_angstrom": {"Ga145–F299": 1.89, "N169–H184": 1.02, "Si206–F299": 1.9}, "broken_bonds_angstrom": {"N183–H184": 3.78}}]}, "charge 0": {"r²SCAN": [{"eV_higher": 1.38, "net_spin_moment_mu_B": 0, "new_bonds_angstrom": {"Ga145–F299": 1.89, "N169–H184": 1.02, "Si206–F299": 1.81}, "broken_bonds_angstrom": {"N183–H184": 3.53}}]}}, "charges_tried_and_not_held_with_the_passivant": {"r²SCAN": {"+2": "a hole lay in the stack's own filled states, wholly or in part"}}, "run_times": ["r²SCAN relaxation in our DFT code, 6 runs (297 to 299 atoms): 88 to 476 s each on 16 vCPUs (AMD EPYC, Intel Xeon, Intel Xeon 6975P-C).", "search of the defect's forms with the learned potential PET-MAD, 5 runs (297 to 299 atoms): 190 to 358 s each on 16 vCPUs (AMD EPYC, Intel Xeon).", "r²SCAN single point with a search for lower states in our DFT code, 4 runs (297 to 298 atoms): 146 to 358 s each on 16 vCPUs (AMD EPYC, Intel Xeon).", "r²SCAN rough single points on the proposed forms in our DFT code, 13 runs (297 to 299 atoms): 49 to 252 s each on 16 vCPUs (AMD EPYC, AMD EPYC 9755, Intel Xeon 6975P-C).", "HSE06 relaxation in our DFT code (298 atoms): 22 s on one H200.", "HSE06 single point with a search for lower states in our DFT code (298 atoms): 43 s on one H200.", "HSE06 relaxation in our DFT code, 12 runs (297 to 299 atoms): 18 to 53 s each on one H100.", "HSE06 single point with a search for lower states in our DFT code, 3 runs (297 atoms): 785 to 916 s each on 32 vCPUs (AMD EPYC).", "HISS single point with a search for lower states in our DFT code, 3 runs (297 atoms): 747 to 1,637 s each on 32 vCPUs (AMD EPYC, Intel Xeon).", "HISS single point with a search for lower states in our DFT code (298 atoms): 59 s on one H200.", "TASK single point with a search for lower states in our DFT code, 4 runs (297 to 298 atoms): 153 to 985 s each on 16 vCPUs (AMD EPYC, Intel Xeon).", "r²SCAN relaxation in our DFT code, 36 runs (298 to 299 atoms): 11 to 37 s each on one H100.", "relaxations with a learned potential, and not DFT, 10 runs (298 to 299 atoms): 8 to 16 s each on one shared H100.", "r²SCAN single point with a search for lower states in our DFT code, 7 runs (298 to 299 atoms): 13 to 16 s each on one H100.", "HSE06 single point with a search for lower states in our DFT code, 6 runs (298 to 299 atoms): 41 to 49 s each on one H100.", "HISS single point with a search for lower states in our DFT code, 3 runs (298 atoms): 57 to 61 s each on one H100.", "TASK single point with a search for lower states in our DFT code, 3 runs (298 atoms): 13 to 17 s each on one H100."]}